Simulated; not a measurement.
{"material": "amorphous BeO on Si", "family": "amorphous insulators on silicon, germanium and other cubic channels", "design": {"channel": "Si", "host": "Be", "guest": null, "share": 0.2, "nitrogen": 0}, "what": "one periodic stack of amorphous BeO and Si(001), with two interfaces", "formula": "Be84O100Si88", "method": "A stack is periodic, with two abrupt interfaces on Si(001), and has no native oxide, interlayer, hydrogen or fixed charge. The insulator has just enough extra anions to take the electrons of the faces' cut bonds. The insulator was melted and quenched between the faces by the learned potential PET-MAD, with every mass set to 25 u, under restraints that keep the channel whole, its back bonds free of anions, the anions apart and the film unpolarised. Then r²SCAN relaxed it for up to about eight steps at one k-point, with the channel's inner planes held, and lined up the two sides by the potentials at their atoms. The insulator's edges are medians over 6 cells of the glass alone, which PET-MAD quenched and r²SCAN relaxed. They are from PBE0 with 1/ε∞ of exact exchange, in one snapshot of PET-MAD's zero-point and 300 K vibrations. The channel's edges are HSE06's at r²SCAN's lattice, with the valence edge raised as spin–orbit coupling raises r²SCAN's. The code is our DFT code, but for the channel's lattice and spin–orbit shift and the glass's ε∞, which are VASP's.", "check_against_measurements": {"summary": "This method failed its check, against internal photoemission from one group on 12 channels and photoemission from seven groups on silicon. Between channels, a change in the insulator's conduction edge over the channel's valence edge was 0.68 eV off (root mean square), where 0.5 was allowed and predicting no change gives 0.70. A change of insulator was 0.69 eV off for electrons, against 0.64, and 0.87 for holes, against 0.92. Without silica, both were about twice as far off as predicting no change. Against internal photoemission, the conduction edges of insulators other than silica lay 0.5 eV too low on silicon, on average, and 0.5 eV too high on germanium. Barriers for holes were 0.7 eV too high on average, and Al₂O₃'s and HfO₂'s on silicon 0.9 to 2.3 eV too high. Nine of the alloy channels weren't compared, SiGe among them. The channel's gap, which the barrier for electrons subtracts, is unchecked, as are the density, the permittivity and the bonds.", "properties": {}}, "caveats": ["The potential feels no long-range field, and it sets where the ions near the interface end up, and so the interface's dipole. Melting eight pairs again in r²SCAN moved their mean barriers by up to 0.7 eV, and the standard errors leave that out.", "A stack has a gap if r²SCAN gives it over 0.3 eV at its one k-point. The others are averaged in, and the mean is unsound if they are the majority.", "By our own rule, a cell is partly crystallised if its cations' strongest Bragg peak is over half a perfect crystal's. Glassy ones have 0.15 to 0.4 of it, and some lie between.", "The hybrid's gaps of these glasses can miss those of real films by about 2 eV either way. Silica's is 9.9 eV against a measured 8.9 (Afanas'ev and Stesmans, 2000)."], "this_stack": {"electron_barrier_ev": 3.621, "hole_barrier_ev": 3.597, "r2scan_gap_at_one_k_point_ev": 0.034}, "mean_of_all_stacks": {"electron_barrier_ev": 2.825, "hole_barrier_ev": 4.393, "percent_with_a_gap": 90.0}, "partly_crystallised": false, "strongest_bragg_peak_of_the_cations": 0.135, "mean_atom_of_the_channel_faces": {"bonds_to_insulator_anions": 1.875, "bonds_to_insulator_cations": 0.0, "bonds_along_the_face": 0.125, "share_with_under_four_bonds": 0.0}, "largest_force_left_ev_angstrom": 0.047, "quench_ps": 15.0, "structure_from_learned_potential": {"lattice_angstrom": [[10.88, 0.0, 0.0], [0.0, 10.88, 0.0], [0.0, 0.0, 31.012]], "sites_fractional": [["Si", 0.0131, 0.0441, 0.4419], ["Si", 0.2335, 0.2324, 0.4367], ["Si", 0.989, 0.4678, 0.4437], ["Si", 0.2552, 0.7669, 0.4403], ["Si", 0.4733, 0.9635, 0.4434], ["Si", 0.7755, 0.267, 0.437], ["Si", 0.5291, 0.5239, 0.4351], ["Si", 0.731, 0.729, 0.4354], ["Si", 0.126, 0.3742, 0.3943], ["Si", 0.3775, 0.1164, 0.3977], ["Si", 0.1182, 0.8844, 0.399], ["Si", 0.3724, 0.6284, 0.3961], ["Si", 0.6314, 0.3754, 0.3944], ["Si", 0.8784, 0.1315, 0.3918], ["Si", 0.6179, 0.8705, 0.3948], ["Si", 0.8812, 0.6172, 0.3981], ["Si", 0.0029, 0.2532, 0.3489], ["Si", 0.2474, 0.0002, 0.3521], ["Si", 0.9999, 0.7512, 0.3538], ["Si", 0.2516, 0.5011, 0.3517], ["Si", 0.4996, 0.2479, 0.353], ["Si", 0.748, 0.9984, 0.3522], ["Si", 0.4969, 0.7485, 0.35], ["Si", 0.7552, 0.5005, 0.3509], ["Si", 0.125, 0.125, 0.307], ["Si", 0.375, 0.375, 0.307], ["Si", 0.125, 0.625, 0.307], ["Si", 0.375, 0.875, 0.307], ["Si", 0.625, 0.125, 0.307], ["Si", 0.875, 0.375, 0.307], ["Si", 0.625, 0.625, 0.307], ["Si", 0.875, 0.875, 0.307], ["Si", 0.0, 0.0, 0.2631], ["Si", 0.25, 0.25, 0.2631], ["Si", 0.0, 0.5, 0.2631], ["Si", 0.25, 0.75, 0.2631], ["Si", 0.5, 0.0, 0.2631], ["Si", 0.75, 0.25, 0.2631], ["Si", 0.5, 0.5, 0.2631], ["Si", 0.75, 0.75, 0.2631], ["Si", 0.125, 0.375, 0.2193], ["Si", 0.375, 0.125, 0.2193], ["Si", 0.125, 0.875, 0.2193], ["Si", 0.375, 0.625, 0.2193], ["Si", 0.625, 0.375, 0.2193], ["Si", 0.875, 0.125, 0.2193], ["Si", 0.625, 0.875, 0.2193], ["Si", 0.875, 0.625, 0.2193], ["Si", 0.0, 0.25, 0.1754], ["Si", 0.25, 0.0, 0.1754], ["Si", 0.0, 0.75, 0.1754], ["Si", 0.25, 0.5, 0.1754], ["Si", 0.5, 0.25, 0.1754], ["Si", 0.75, 0.0, 0.1754], ["Si", 0.5, 0.75, 0.1754], ["Si", 0.75, 0.5, 0.1754], ["Si", 0.125, 0.125, 0.1316], ["Si", 0.375, 0.375, 0.1316], ["Si", 0.125, 0.625, 0.1316], ["Si", 0.375, 0.875, 0.1316], ["Si", 0.625, 0.125, 0.1316], ["Si", 0.875, 0.375, 0.1316], ["Si", 0.625, 0.625, 0.1316], ["Si", 0.875, 0.875, 0.1316], ["Si", 0.9995, 0.9971, 0.0887], ["Si", 0.2571, 0.2479, 0.0893], ["Si", 0.9985, 0.5, 0.0859], ["Si", 0.2532, 0.7491, 0.0877], ["Si", 0.4993, 0.001, 0.088], ["Si", 0.7557, 0.2502, 0.0878], ["Si", 0.502, 0.4982, 0.0867], ["Si", 0.7543, 0.7507, 0.0866], ["Si", 0.1331, 0.3693, 0.0463], ["Si", 0.3829, 0.1311, 0.0434], ["Si", 0.1305, 0.8802, 0.0456], ["Si", 0.3789, 0.6264, 0.0428], ["Si", 0.6354, 0.3772, 0.0438], ["Si", 0.8846, 0.1269, 0.0444], ["Si", 0.6308, 0.8837, 0.0452], ["Si", 0.8815, 0.6333, 0.0395], ["Si", 0.0642, 0.198, 0.0066], ["Si", 0.2255, 0.0341, 0.0038], ["Si", 0.0393, 0.7395, 0.9968], ["Si", 0.2324, 0.5141, 0.0017], ["Si", 0.5289, 0.239, 0.9986], ["Si", 0.7358, 0.0291, 0.0008], ["Si", 0.5254, 0.7406, 0.002], ["Si", 0.7327, 0.5258, 0.9976], ["O", 0.9053, 0.2567, 0.6495], ["O", 0.882, 0.3645, 0.4552], ["O", 0.0172, 0.8883, 0.7515], ["O", 0.4677, 0.3414, 0.6054], ["Be", 0.7966, 0.907, 0.9176], ["O", 0.6811, 0.8077, 0.7352], ["O", 0.2912, 0.3025, 0.4812], ["O", 0.1126, 0.722, 0.8013], ["Be", 0.5909, 0.6325, 0.5882], ["O", 0.1641, 0.516, 0.7569], ["O", 0.9163, 0.8429, 0.5424], ["Be", 0.4433, 0.6058, 0.7568], ["O", 0.7183, 0.3216, 0.8897], ["Be", 0.2706, 0.9314, 0.9129], ["Be", 0.4993, 0.0327, 0.7663], ["Be", 0.4277, 0.2119, 0.8128], ["O", 0.1866, 0.6394, 0.6359], ["O", 0.1252, 0.8488, 0.5896], ["O", 0.0705, 0.0362, 0.8991], ["O", 0.7987, 0.805, 0.4717], ["O", 0.4994, 0.7903, 0.9545], ["O", 0.1801, 0.7069, 0.4788], ["O", 0.5787, 0.7696, 0.5998], ["Be", 0.6494, 0.1678, 0.8095], ["O", 0.9358, 0.458, 0.7476], ["Be", 0.8063, 0.2366, 0.8684], ["O", 0.5294, 0.4454, 0.8887], ["O", 0.9513, 0.5246, 0.829], ["Be", 0.428, 0.4323, 0.7904], ["Be", 0.7817, 0.6851, 0.8839], ["Be", 0.2443, 0.2478, 0.5243], ["Be", 0.3459, 0.0416, 0.5849], ["Be", 0.9705, 0.4241, 0.7929], ["Be", 0.4288, 0.3795, 0.9187], ["O", 0.3437, 0.7115, 0.5846], ["O", 0.0367, 0.6627, 0.7065], ["Be", 0.0438, 0.5324, 0.7269], ["O", 0.2875, 0.5317, 0.5231], ["O", 0.7211, 0.7819, 0.9119], ["Be", 0.9138, 0.9409, 0.6397], ["O", 0.935, 0.1995, 0.883], ["Be", 0.0572, 0.6074, 0.6585], ["O", 0.1654, 0.2068, 0.8476], ["Be", 0.6639, 0.6939, 0.7074], ["Be", 0.5263, 0.4586, 0.6297], ["Be", 0.8101, 0.4542, 0.7289], ["Be", 0.3429, 0.07, 0.6635], ["O", 0.5134, 0.7028, 0.8749], ["Be", 0.3803, 0.6113, 0.5492], ["O", 0.2951, 0.0114, 0.8717], ["Be", 0.1449, 0.3542, 0.6666], ["Be", 0.9574, 0.0438, 0.8642], ["Be", 0.7128, 0.4557, 0.905], ["O", 0.9284, 0.4484, 0.5606], ["Be", 0.7154, 0.1281, 0.5753], ["Be", 0.1227, 0.8501, 0.7815], ["Be", 0.5619, 0.5589, 0.8575], ["O", 0.2671, 0.016, 0.6248], ["Be", 0.2037, 0.3971, 0.9158], ["O", 0.4175, 0.8487, 0.8294], ["O", 0.4686, 0.1317, 0.649], ["Be", 0.1337, 0.7373, 0.911], ["O", 0.8443, 0.9571, 0.8742], ["O", 0.0424, 0.2322, 0.9572], ["O", 0.8726, 0.73, 0.8463], ["O", 0.6306, 0.1313, 0.9877], ["Be", 0.7496, 0.5602, 0.6466], ["Be", 0.9655, 0.0114, 0.7658], ["O", 0.3382, 0.6955, 0.766], ["O", 0.7309, 0.6984, 0.6637], ["O", 0.1394, 0.2513, 0.6318], ["Be", 0.7778, 0.1976, 0.6563], ["O", 0.395, 0.469, 0.7423], ["O", 0.1631, 0.1521, 0.7623], ["O", 0.8052, 0.2238, 0.5501], ["O", 0.1324, 0.3016, 0.5466], ["Be", 0.2716, 0.3037, 0.85], ["Be", 0.1941, 0.2505, 0.588], ["O", 0.7775, 0.1867, 0.824], ["O", 0.541, 0.374, 0.6792], ["O", 0.6305, 0.6246, 0.4539], ["O", 0.5216, 0.5333, 0.8053], ["Be", 0.7057, 0.7589, 0.7795], ["Be", 0.7988, 0.8557, 0.8447], ["O", 0.0819, 0.6487, 0.5556], ["O", 0.0607, 0.4862, 0.4903], ["O", 0.0781, 0.6438, 0.8805], ["Be", 0.2674, 0.0502, 0.7586], ["O", 0.5283, 0.0128, 0.4868], ["O", 0.7049, 0.1186, 0.6244], ["O", 0.9919, 0.2906, 0.808], ["O", 0.0443, 0.7823, 0.9479], ["Be", 0.6522, 0.3366, 0.708], ["O", 0.3139, 0.3339, 0.8946], ["Be", 0.6716, 0.2571, 0.522], ["Be", 0.1883, 0.7193, 0.5937], ["Be", 0.6666, 0.8267, 0.6358], ["O", 0.7657, 0.4922, 0.9493], ["O", 0.2586, 0.4703, 0.9537], ["O", 0.5478, 0.2299, 0.8363], ["O", 0.7438, 0.6221, 0.7834], ["O", 0.23, 0.3289, 0.7043], ["Be", 0.8121, 0.1061, 0.512], ["O", 0.8018, 0.9738, 0.9597], ["Be", 0.2226, 0.1977, 0.7212], ["O", 0.3917, 0.0859, 0.7945], ["O", 0.6481, 0.5262, 0.6141], ["Be", 0.6384, 0.5312, 0.7686], ["O", 0.6228, 0.0985, 0.7668], ["Be", 0.5771, 0.488, 0.5202], ["Be", 0.1544, 0.6003, 0.5112], ["Be", 0.0394, 0.4032, 0.5331], ["O", 0.7215, 0.5647, 0.8674], ["O", 0.0479, 0.4558, 0.6704], ["O", 0.9245, 0.0222, 0.485], ["O", 0.602, 0.9267, 0.6679], ["O", 0.5701, 0.1745, 0.5496], ["Be", 0.8933, 0.1722, 0.7967], ["O", 0.4824, 0.4551, 0.4801], ["Be", 0.3748, 0.7681, 0.8707], ["O", 0.9299, 0.6313, 0.6238], ["Be", 0.1348, 0.9659, 0.6163], ["O", 0.3491, 0.3304, 0.8093], ["Be", 0.8108, 0.9042, 0.5674], ["Be", 0.5489, 0.8038, 0.8379], ["O", 0.6231, 0.6278, 0.9967], ["O", 0.74, 0.0094, 0.544], ["Be", 0.542, 0.0307, 0.5347], ["Be", 0.0345, 0.7891, 0.5588], ["Be", 0.0142, 0.1784, 0.6348], ["Be", 0.7378, 0.1286, 0.738], ["Be", 0.8637, 0.749, 0.6455], ["O", 0.1273, 0.1384, 0.4578], ["O", 0.4694, 0.909, 0.7458], ["O", 0.247, 0.9216, 0.7829], ["O", 0.6833, 0.4009, 0.5276], ["Be", 0.591, 0.3232, 0.87], ["O", 0.3183, 0.1844, 0.564], ["Be", 0.4756, 0.4983, 0.6973], ["Be", 0.204, 0.6434, 0.7742], ["Be", 0.999, 0.7972, 0.7128], ["O", 0.4482, 0.9591, 0.5673], ["Be", 0.4556, 0.8213, 0.5835], ["Be", 0.0932, 0.1773, 0.8031], ["O", 0.9388, 0.8456, 0.6728], ["Be", 0.8793, 0.8856, 0.4977], ["O", 0.2665, 0.7897, 0.9011], ["O", 0.6743, 0.8369, 0.8207], ["O", 0.7074, 0.2088, 0.6989], ["Be", 0.4618, 0.2376, 0.5737], ["Be", 0.81, 0.3719, 0.5504], ["O", 0.9961, 0.0607, 0.8139], ["Be", 0.0354, 0.5165, 0.8709], ["O", 0.3655, 0.862, 0.4553], ["Be", 0.3689, 0.8343, 0.7733], ["Be", 0.0369, 0.2854, 0.8594], ["Be", 0.0166, 0.6809, 0.836], ["O", 0.0864, 0.3981, 0.8867], ["Be", 0.1801, 0.0864, 0.874], ["Be", 0.5804, 0.8896, 0.7157], ["O", 0.5622, 0.6026, 0.7246], ["Be", 0.8194, 0.5946, 0.8251], ["O", 0.5188, 0.5871, 0.5478], ["O", 0.6887, 0.407, 0.7498], ["Be", 0.9191, 0.3927, 0.664], ["O", 0.8014, 0.8726, 0.6151], ["Be", 0.5938, 0.0584, 0.6491], ["Be", 0.4864, 0.2723, 0.6488], ["Be", 0.0116, 0.1495, 0.9206], ["O", 0.7249, 0.1894, 0.4785], ["O", 0.7993, 0.4595, 0.6785], ["O", 0.0121, 0.0391, 0.6269], ["O", 0.4779, 0.3089, 0.9578], ["O", 0.1271, 0.6193, 0.0008], ["Be", 0.3246, 0.6253, 0.632], ["Be", 0.3367, 0.9739, 0.8259], ["O", 0.4242, 0.5501, 0.6524], ["Be", 0.3453, 0.4377, 0.4933], ["O", 0.2999, 0.0841, 0.7092], ["Be", 0.582, 0.7539, 0.9177], ["Be", 0.9711, 0.5764, 0.5801], ["O", 0.2683, 0.9879, 0.9577], ["O", 0.8708, 0.1064, 0.7511], ["Be", 0.2576, 0.4326, 0.7362]]}, "structure_after_r2scan": {"lattice_angstrom": [[10.88, 0.0, 0.0], [0.0, 10.88, 0.0], [0.0, 0.0, 31.012]], "sites_fractional": [["Si", 0.0071, 0.0448, 0.4413], ["Si", 0.2275, 0.2321, 0.4358], ["Si", 0.9824, 0.4671, 0.4421], ["Si", 0.2491, 0.7675, 0.4396], ["Si", 0.4679, 0.9627, 0.4419], ["Si", 0.7691, 0.268, 0.4364], ["Si", 0.5237, 0.526, 0.4342], ["Si", 0.7265, 0.7293, 0.4343], ["Si", 0.122, 0.3747, 0.3935], ["Si", 0.3739, 0.1175, 0.3974], ["Si", 0.1124, 0.885, 0.3986], ["Si", 0.3669, 0.6288, 0.3956], ["Si", 0.6261, 0.3764, 0.394], ["Si", 0.8727, 0.1316, 0.3914], ["Si", 0.6142, 0.8715, 0.3941], ["Si", 0.8777, 0.6178, 0.3975], ["Si", 0.0005, 0.2511, 0.3488], ["Si", 0.2451, 0.9991, 0.3521], ["Si", 0.9982, 0.7502, 0.3533], ["Si", 0.25, 0.4998, 0.3511], ["Si", 0.4977, 0.2469, 0.3525], ["Si", 0.7459, 0.9967, 0.3516], ["Si", 0.4949, 0.7472, 0.3499], ["Si", 0.7533, 0.4993, 0.3507], ["Si", 0.125, 0.125, 0.307], ["Si", 0.375, 0.375, 0.307], ["Si", 0.125, 0.625, 0.307], ["Si", 0.375, 0.875, 0.307], ["Si", 0.625, 0.125, 0.307], ["Si", 0.875, 0.375, 0.307], ["Si", 0.625, 0.625, 0.307], ["Si", 0.875, 0.875, 0.307], ["Si", 0.0, 0.0, 0.2631], ["Si", 0.25, 0.25, 0.2631], ["Si", 0.0, 0.5, 0.2631], ["Si", 0.25, 0.75, 0.2631], ["Si", 0.5, 0.0, 0.2631], ["Si", 0.75, 0.25, 0.2631], ["Si", 0.5, 0.5, 0.2631], ["Si", 0.75, 0.75, 0.2631], ["Si", 0.125, 0.375, 0.2193], ["Si", 0.375, 0.125, 0.2193], ["Si", 0.125, 0.875, 0.2193], ["Si", 0.375, 0.625, 0.2193], ["Si", 0.625, 0.375, 0.2193], ["Si", 0.875, 0.125, 0.2193], ["Si", 0.625, 0.875, 0.2193], ["Si", 0.875, 0.625, 0.2193], ["Si", 0.0, 0.25, 0.1754], ["Si", 0.25, 0.0, 0.1754], ["Si", 0.0, 0.75, 0.1754], ["Si", 0.25, 0.5, 0.1754], ["Si", 0.5, 0.25, 0.1754], ["Si", 0.75, 0.0, 0.1754], ["Si", 0.5, 0.75, 0.1754], ["Si", 0.75, 0.5, 0.1754], ["Si", 0.125, 0.125, 0.1316], ["Si", 0.375, 0.375, 0.1316], ["Si", 0.125, 0.625, 0.1316], ["Si", 0.375, 0.875, 0.1316], ["Si", 0.625, 0.125, 0.1316], ["Si", 0.875, 0.375, 0.1316], ["Si", 0.625, 0.625, 0.1316], ["Si", 0.875, 0.875, 0.1316], ["Si", 0.9978, 0.9973, 0.0884], ["Si", 0.2567, 0.2482, 0.0889], ["Si", 0.9984, 0.4992, 0.0861], ["Si", 0.2528, 0.7477, 0.0872], ["Si", 0.499, 0.0003, 0.0876], ["Si", 0.7555, 0.2499, 0.0872], ["Si", 0.5026, 0.4974, 0.0866], ["Si", 0.7528, 0.7506, 0.0865], ["Si", 0.1286, 0.3667, 0.0461], ["Si", 0.3797, 0.1282, 0.0431], ["Si", 0.128, 0.8784, 0.0457], ["Si", 0.3771, 0.6219, 0.0424], ["Si", 0.6337, 0.3763, 0.0431], ["Si", 0.8827, 0.1261, 0.0433], ["Si", 0.6278, 0.8802, 0.0445], ["Si", 0.8788, 0.6306, 0.0403], ["Si", 0.0622, 0.1958, 0.0055], ["Si", 0.2202, 0.0327, 0.0038], ["Si", 0.0349, 0.7364, 0.9976], ["Si", 0.2285, 0.51, 0.0011], ["Si", 0.5246, 0.2367, 0.9986], ["Si", 0.7313, 0.0275, 0.0003], ["Si", 0.5226, 0.7355, 0.0014], ["Si", 0.7323, 0.5244, 0.9969], ["O", 0.8877, 0.2516, 0.6501], ["O", 0.8764, 0.3639, 0.4545], ["O", 0.9994, 0.8823, 0.7512], ["O", 0.4499, 0.339, 0.6047], ["Be", 0.7839, 0.9032, 0.9173], ["O", 0.6658, 0.8009, 0.7349], ["O", 0.2834, 0.302, 0.4808], ["O", 0.0954, 0.716, 0.8008], ["Be", 0.5737, 0.6311, 0.5882], ["O", 0.1459, 0.5103, 0.7559], ["O", 0.9048, 0.8404, 0.5418], ["Be", 0.4272, 0.5977, 0.7583], ["O", 0.7023, 0.3191, 0.8903], ["Be", 0.2575, 0.9234, 0.9135], ["Be", 0.4825, 0.0258, 0.7675], ["Be", 0.4107, 0.2034, 0.8158], ["O", 0.1703, 0.6357, 0.6356], ["O", 0.1116, 0.8457, 0.5893], ["O", 0.0525, 0.0274, 0.8987], ["O", 0.7936, 0.807, 0.4702], ["O", 0.4885, 0.7891, 0.9548], ["O", 0.1735, 0.7098, 0.4785], ["O", 0.5613, 0.7683, 0.5995], ["Be", 0.6326, 0.1614, 0.811], ["O", 0.9176, 0.4486, 0.7468], ["Be", 0.7894, 0.2308, 0.8692], ["O", 0.4985, 0.4364, 0.8865], ["O", 0.9354, 0.5168, 0.8285], ["Be", 0.4094, 0.4248, 0.7919], ["Be", 0.7687, 0.6784, 0.8847], ["Be", 0.231, 0.2475, 0.5232], ["Be", 0.3295, 0.041, 0.5852], ["Be", 0.9537, 0.4163, 0.7924], ["Be", 0.4064, 0.3703, 0.9198], ["O", 0.3286, 0.7088, 0.5844], ["O", 0.0162, 0.6568, 0.706], ["Be", 0.0246, 0.5267, 0.7266], ["O", 0.2761, 0.5305, 0.522], ["O", 0.7078, 0.778, 0.9114], ["Be", 0.8968, 0.9367, 0.6395], ["O", 0.9184, 0.1947, 0.8838], ["Be", 0.04, 0.6039, 0.6579], ["O", 0.1478, 0.1962, 0.8474], ["Be", 0.6466, 0.6876, 0.7073], ["Be", 0.5065, 0.455, 0.6297], ["Be", 0.791, 0.4451, 0.7286], ["Be", 0.3271, 0.0652, 0.6634], ["O", 0.4985, 0.6959, 0.8755], ["Be", 0.3666, 0.6101, 0.5487], ["O", 0.2791, 0.0027, 0.8717], ["Be", 0.1275, 0.3495, 0.6657], ["Be", 0.941, 0.0355, 0.8639], ["Be", 0.7227, 0.4501, 0.9057], ["O", 0.9152, 0.4494, 0.5586], ["Be", 0.7079, 0.125, 0.5749], ["Be", 0.1052, 0.8446, 0.7812], ["Be", 0.542, 0.5493, 0.8589], ["O", 0.2499, 0.013, 0.6246], ["Be", 0.1846, 0.3784, 0.9183], ["O", 0.4003, 0.8393, 0.8292], ["O", 0.451, 0.1275, 0.647], ["Be", 0.1181, 0.7299, 0.9114], ["O", 0.8266, 0.9515, 0.8729], ["O", 0.0458, 0.228, 0.955], ["O", 0.8557, 0.723, 0.8456], ["O", 0.6264, 0.1296, 0.987], ["Be", 0.7253, 0.5542, 0.6477], ["Be", 0.9459, 0.004, 0.7659], ["O", 0.3209, 0.6881, 0.7653], ["O", 0.7134, 0.6934, 0.6632], ["O", 0.1205, 0.2483, 0.6301], ["Be", 0.7601, 0.1931, 0.6566], ["O", 0.3775, 0.4607, 0.7432], ["O", 0.1481, 0.147, 0.7619], ["O", 0.7914, 0.2252, 0.5499], ["O", 0.1182, 0.3016, 0.5449], ["Be", 0.2524, 0.2942, 0.8521], ["Be", 0.1767, 0.2487, 0.5866], ["O", 0.7614, 0.1843, 0.8242], ["O", 0.5214, 0.367, 0.6793], ["O", 0.6255, 0.6258, 0.4528], ["O", 0.5039, 0.5282, 0.805], ["Be", 0.6899, 0.7511, 0.7794], ["Be", 0.7797, 0.848, 0.8449], ["O", 0.0708, 0.6465, 0.5546], ["O", 0.0519, 0.4882, 0.4889], ["O", 0.0605, 0.6383, 0.8803], ["Be", 0.2521, 0.045, 0.7588], ["O", 0.5227, 0.0102, 0.4858], ["O", 0.688, 0.1165, 0.6235], ["O", 0.9762, 0.2834, 0.8076], ["O", 0.0312, 0.777, 0.9483], ["Be", 0.6279, 0.3252, 0.7094], ["O", 0.2936, 0.3099, 0.8977], ["Be", 0.6585, 0.2563, 0.5213], ["Be", 0.174, 0.7158, 0.5935], ["Be", 0.6502, 0.824, 0.6357], ["O", 0.7745, 0.487, 0.9494], ["O", 0.2482, 0.462, 0.9528], ["O", 0.5319, 0.22, 0.8389], ["O", 0.7269, 0.6136, 0.7833], ["O", 0.2137, 0.3235, 0.7032], ["Be", 0.8028, 0.1063, 0.5112], ["O", 0.7956, 0.9736, 0.9584], ["Be", 0.2091, 0.1932, 0.7213], ["O", 0.3751, 0.0786, 0.7954], ["O", 0.6276, 0.5226, 0.6141], ["Be", 0.6209, 0.5234, 0.7689], ["O", 0.605, 0.0937, 0.7679], ["Be", 0.5644, 0.488, 0.5195], ["Be", 0.1449, 0.6011, 0.51], ["Be", 0.0266, 0.4044, 0.5312], ["O", 0.7077, 0.5568, 0.869], ["O", 0.0306, 0.4511, 0.6692], ["O", 0.9185, 0.0231, 0.4846], ["O", 0.586, 0.9238, 0.6679], ["O", 0.5535, 0.1745, 0.5475], ["Be", 0.8766, 0.1661, 0.7969], ["O", 0.4728, 0.4574, 0.4788], ["Be", 0.3591, 0.7595, 0.8712], ["O", 0.919, 0.632, 0.6224], ["Be", 0.1178, 0.9627, 0.6162], ["O", 0.3326, 0.3227, 0.8118], ["Be", 0.7997, 0.9019, 0.567], ["Be", 0.5318, 0.7948, 0.8379], ["O", 0.622, 0.6253, 0.9919], ["O", 0.7364, 0.0101, 0.5436], ["Be", 0.519, 0.0335, 0.5333], ["Be", 0.0217, 0.786, 0.5585], ["Be", 0.9963, 0.1743, 0.6342], ["Be", 0.7189, 0.1222, 0.7386], ["Be", 0.8479, 0.7441, 0.645], ["O", 0.1217, 0.1381, 0.4568], ["O", 0.4539, 0.9027, 0.746], ["O", 0.2304, 0.9148, 0.7822], ["O", 0.6706, 0.4008, 0.5264], ["Be", 0.5717, 0.3187, 0.8721], ["O", 0.3021, 0.182, 0.5631], ["Be", 0.4577, 0.4923, 0.698], ["Be", 0.1869, 0.6369, 0.7739], ["Be", 0.9798, 0.7915, 0.7128], ["O", 0.4301, 0.9583, 0.566], ["Be", 0.4386, 0.8206, 0.5831], ["Be", 0.0777, 0.1697, 0.8029], ["O", 0.9211, 0.8419, 0.6727], ["Be", 0.8714, 0.8872, 0.4973], ["O", 0.2512, 0.7817, 0.9015], ["O", 0.6563, 0.8281, 0.8202], ["O", 0.6866, 0.1997, 0.6987], ["Be", 0.4461, 0.2363, 0.5726], ["Be", 0.7965, 0.3725, 0.5497], ["O", 0.9788, 0.0542, 0.8134], ["Be", 0.0224, 0.5097, 0.8701], ["O", 0.3599, 0.8621, 0.4537], ["Be", 0.3522, 0.8267, 0.773], ["Be", 0.0209, 0.2778, 0.8592], ["Be", 0.0, 0.6757, 0.836], ["O", 0.0747, 0.3911, 0.8853], ["Be", 0.1641, 0.0777, 0.8748], ["Be", 0.5653, 0.8845, 0.716], ["O", 0.5454, 0.5955, 0.7246], ["Be", 0.8036, 0.5874, 0.8252], ["O", 0.5053, 0.5872, 0.547], ["O", 0.6694, 0.3983, 0.7496], ["Be", 0.902, 0.3885, 0.6641], ["O", 0.7851, 0.8685, 0.6144], ["Be", 0.5776, 0.0556, 0.6489], ["Be", 0.467, 0.2681, 0.648], ["Be", 0.9975, 0.1421, 0.9209], ["O", 0.7168, 0.1903, 0.4776], ["O", 0.7823, 0.4558, 0.678], ["O", 0.9938, 0.0349, 0.6256], ["O", 0.4702, 0.3054, 0.958], ["O", 0.1277, 0.6196, 0.0002], ["Be", 0.3077, 0.6216, 0.6328], ["Be", 0.3195, 0.965, 0.8262], ["O", 0.4063, 0.5453, 0.6529], ["Be", 0.3356, 0.438, 0.4921], ["O", 0.2872, 0.0798, 0.7093], ["Be", 0.5688, 0.7489, 0.9179], ["Be", 0.9592, 0.5751, 0.5792], ["O", 0.2576, 0.9857, 0.9571], ["O", 0.8519, 0.0996, 0.751], ["Be", 0.2402, 0.4263, 0.7358]]}, "definitions": "The barrier for holes is the channel's valence edge less the insulator's, and that for electrons is the insulator's conduction edge less the channel's. By our own rule, the glass's valence edge passes over one filled level for every 20 anions, which in oxides usually puts it 0.2 to 0.7 eV under the highest, and with nitrogen can put it further. Its conduction edge passes over up to as many empty levels that are spread over fewer than ten atoms.", "run_times": ["r²SCAN and HSE06 on the channel's crystal in our DFT code (8 atoms): 26 s on 16 vCPUs (Intel Xeon).", "melt, quench and vibrations of the glass with PET-MAD, 6 runs (152 atoms): 3,662 to 5,825 s each on 4 vCPUs (AMD EPYC).", "r²SCAN relaxation of the glass in our DFT code, 6 runs (152 atoms): 61 to 230 s each on 16 vCPUs (AMD EPYC, Intel Xeon).", "levels of the glass in our DFT code, once with HSE06 and twice with dielectric-dependent PBE0, 6 runs (152 atoms): 126 to 235 s each on 16 vCPUs (AMD EPYC, Intel Xeon).", "melt and quench of the insulator on the channel with PET-MAD, 10 runs (272 atoms): 765 to 1,690 s each on 16 vCPUs (AMD EPYC, Intel Xeon).", "r²SCAN relaxation of the stack in our DFT code, 10 runs (272 atoms): 64 to 218 s each on 16 vCPUs (AMD EPYC)."]}